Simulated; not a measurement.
{"formula": "AgCuIn2S4", "space_group": "I-42m", "property": "point defect", "of": {"defect": "Cu vacancy"}, "method": {"name": "r²SCAN supercell at one k-point, searched from several starting structures in PBEsol, corrected for its size, and set against HSE06's band edges", "program": "VASP 6.6.1, with our DFT code for the band edges and the permittivity, and pydefect 0.10.1 for the correction"}, "notes": ["The remaining notes are on the crystal's structure and ground state.", "r²SCAN puts Cu's and Ag's filled d levels too high, so such a compound's gap is typically 0.6 to 1.1 eV too narrow, and can close."], "caution": "Some of these results are doubtful; see the notes after them.", "values": {"host_band_gap_eV": 1.08, "stable_charges": [0, -1], "transition_levels": [{"charges": "0/-1", "above_valence_band_eV": 0.08, "below_conduction_band_eV": 1.0, "kind": "shallow acceptor"}], "formation_energy_with_fermi_level_at_valence_band_top_eV": {"0": 0.93, "-1": 1.01}, "formation_energy_with_fermi_level_in_mid_gap_eV": 0.47, "growth_for_these_energies": {"favours_the_defect": "most", "chemical_potentials_from_elements_at_0_K_eV": {"Cu": -0.56}, "in_equilibrium_with": ["the phases into which the crystal would decompose, in its place", "solid AgInS₂ from the Materials Project", "solid CuInS₂ from the Materials Project", "solid Cu₂InS₃ from Alexandria", "solid AgCuIn₁₀S₁₆ from the Materials Project"]}, "opposite_growth": {"chemical_potentials_from_elements_at_0_K_eV": {"Cu": -0.26}, "in_equilibrium_with": ["the phases into which the crystal would decompose, in its place", "elemental Ag", "solid AgInS₂ from the Materials Project", "solid CuInS₂ from the Materials Project"], "adds_to_formation_energy_eV": 0.3}}, "structure": {"cell": {"a": 5.681, "c": 11.296}, "sites": [["Ag", "2a", 0, 0, 0], ["Cu", "2b", 0, 0, 0.5], ["In", "4d", 0, 0.5, 0.25], ["S", "8i", 0.2316, 0.2316, 0.3803]], "relaxed_in": "r²SCAN", "starting_structure": "a calculated one from the Alexandria database"}, "ground_state": {"method": "r²SCAN", "program": "our DFT code", "energy_above_hull_meV_per_atom": 6, "magnetic_order": "none"}, "notes_on_the_results": {"notes": ["Charges from +1 to −1 were calculated, in a supercell of 48 atoms whose images lie 10.6 Å apart. There, at one mean-value k-point, away from Γ, VASP relaxed six defect structures with PBEsol, and then, with r²SCAN, the best at each charge that the defect held. A relaxation stops, often at its first step in the second functional, once it is predicted to gain under 4 meV more in the first or 8 meV in the second, and that gain is counted. One that runs out of steps may have up to 50 meV left. The size correction (after Kumagai and Oba) uses a static permittivity of 9.9 to 11.2 by axis, from our DFT code's perturbation theory with r²SCAN. That functional gives this crystal a direct gap of only 0.31 eV, so the permittivity is a rough one, from a coarse k-mesh that avoids the points of high symmetry.", "Aligned by the mean electrostatic potential, HSE06's valence-band top lies 0.63 eV below r²SCAN's, and its conduction-band bottom 0.13 eV above r²SCAN's, whose gap is 0.32 eV with the supercell's settings. Unless it is said below, a deep level stays put while those edges move, so its depth changes by that edge's shift.", "The level (0/−1) is shallow: no deeper state of its hole was found by a search that began in PBEsol, and a hydrogen-like model with a calculated band mass of 0.68 free-electron masses binds it by roughly 0.08 eV.", "At a charge of −1, its 4 nearest S (at first 2.30 Å away) move about 0.05 Å inwards.", "These energies put the crystal 6 meV per atom above its competing phases of other formulas, which is within the functional's error, so it is taken as level with them, which narrows the chemical potentials' range or fixes them.", "With the Fermi level less than 0.07 eV below the conduction-band bottom its energy is below zero, so it would form until it had pushed the Fermi level back."], "on_the_method": {"known_error": "This sort of defect wasn't checked systematically, but donors' levels deeper than 0.1 eV were 0.4 eV from measured ones on average, and anion vacancies' 0.6 eV; formation energies were 0.5 eV off for Schottky and Frenkel pairs, nearly all in halides, and a like calculation of neutral oxygen vacancies was 0.8 eV off."}}, "run_times": {"this_property": ["Our DFT code, r²SCAN single point (8 atoms, 75 k-points): 7 s on 4 vCPUs (AMD EPYC).", "Our DFT code, HSE06 single point (8 atoms, 75 k-points): 29 s on 16 vCPUs (AMD EPYC).", "Our DFT code, r²SCAN single point with band energies (8 atoms, 5×5×5 k-mesh, bands at 4 k-points): 8 s on 4 vCPUs (AMD EPYC).", "Our DFT code, r²SCAN DFPT permittivity and Born charges with their ground state (8 atoms, 75 k-points): 9.4 min on 4 vCPUs (AMD EPYC).", "Our DFT code, r²SCAN DFPT Γ-point phonons with their ground state (8 atoms, 75 k-points): 7.6 min on 16 vCPUs (AMD EPYC).", "pydefect, finite-size charge corrections, 5 runs: 2 to 3 s each on 4 vCPUs (AMD EPYC), summing to 12 s.", "Its runs, timed or not, include those on the perfect crystal, and any on an element, but not those behind its hull of competing phases."]}}